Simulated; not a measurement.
{"material": "Fm-3m ScSe(100) on P4/mmm Ba₂Nb₅O₉(001)", "family": "joints between two conductors", "design": {"substrate": "Ba2Nb5O9", "film": "ScSe", "fit": 1}, "method": "One abrupt interface between two stoichiometric slabs in vacuum, at 0 K, with the film strained to the substrate. Indices are on the axes of each space group's standard setting. Each crystal was relaxed beforehand in r²SCAN+rVV10 in VASP. The learned potential PET-MAD ranked its faces and endings, and with D3 chose the arrangement, and but for magnetic metals and some other magnets set the film's thinning and inner displacements and each slab's far face, which DFT holds as they are. r²SCAN+rVV10 in our DFT code (PAW, 480 eV, dipole correction) relaxed up to 6 Å on each side of the interface, and the same atoms of each slab alone, for up to three pairs of endings. The values are those of the pair with the highest work of separation less the cost of its two cuts, which is the potential's less what the bare slabs gain in DFT.", "check_against_measurements": {"summary": "The works were compared with published values for 30 pairs. The 6 pairs of solid elements, whose values rest on estimated surface energies, were 0.27 J/m² off (root mean square), but the 24 of a metal on a carbide, nitride or boride, mostly measured as liquid drops and then raised by 28% (the median by which the solid metals' calculated surface energies exceed their liquids' measured surface tensions), were 1.3 J/m² too high on average, and their differences hardly beat predicting none (1.15 against 1.26 J/m²). The work functions of 41 faces, nearly all of elements, were 0.31 eV off, and 0.11 eV too low on average. Works between other compounds, and the distance, are unchecked. About a fifth of the library was added after this comparison: most of its magnets, ordered alloys and semimetals, every crystal of over 24 atoms, and those with Pr, Nd or a noble gas.", "properties": {"work of separation": {"bar": "missed, with an error in a change of 1.18 J/m², against a bar of 0.45 and 1.44 for predicting no change", "least_change_taken_as_resolved": "1.45 J/m²"}, "contact potential": {"bar": "missed, with an error in a change of 0.41 eV, against a bar of 0.30 and 0.82 for predicting no change", "least_change_taken_as_resolved": "0.45 eV"}}}, "warnings": ["Nothing tests how far the two crystals would react in time, or whether this interface could be grown. Other faces, endings or oxygen contents can give very different values."], "caution": "Some of these results are doubtful; see the notes after them.", "substrate": {"formula": "Ba2Nb5O9", "space_group": "P4/mmm", "lattice_lengths_A": [4.168, 4.168, 12.203], "face": "(001)", "cells_in_the_ending": 1, "outer_planes_before_relaxing": "NbO₂, Nb₂O at 2.1 Å", "on_the_relaxed_bare_face": "each element's outermost atom lies at a depth of 0.0 Å for O, 0.1 Å for Nb and 6.1 Å for Ba", "bare_work_function_eV": 3.1}, "film": {"formula": "ScSe", "space_group": "Fm-3m", "lattice_lengths_A": [5.454, 5.454, 5.454], "face": "(100)", "cells_in_the_ending": 1, "outer_planes_before_relaxing": "ScSe, ScSe at 2.7 Å", "on_the_relaxed_bare_face": "each element's outermost atom lies at a depth of 0.0 Å for Se and 0.7 Å for Sc", "note": "The lattice lengths are the unstrained crystal's, and the bare levels the strained film's.", "bare_work_function_eV": 3.52}, "fit": "5 cells of ScSe(100) on 4 of Ba₂Nb₅O₉(001), with [031] along [100], in 69.5 Å² and 114 atoms; the film is strained by −3.3% and −3.3% in the plane and +1.0% along its normal", "values": {"work_of_separation_J_per_m2": 1.2, "shortest_distance_across_A": 2.14, "contact_potential_eV": 0.43}, "standard_errors": {}, "definitions": {"work_of_separation_J_per_m2": "The energy to part the interface into two relaxed slabs, with the film still strained.", "shortest_distance_across_A": "The shortest distance between an atom of the substrate and one of the film.", "contact_potential_eV": "The film's work function less the substrate's, on the bare faces that join."}, "search": ["the learned potential PET-MAD, with D3's dispersion, relaxed 32 placings of 2 pairs of endings, and has a work of separation of 1.48 J/m² for this one", "Ba₂Nb₅O₉ ends, before relaxing and in one cell of its face, in NbO₂, Nb₂O at 2.1 Å", "ScSe ends, before relaxing and in one cell of its face, in ScSe, ScSe at 2.7 Å"], "other_endings": ["in the same DFT with Ba₂Nb₅O₉ ending in BaO, NbO₂ at 2.1 Å, which ranks 0.46 J/m² behind: contact potential +1.49 eV and work of separation 0.74 J/m², with a bare work function of 2.04 eV for Ba₂Nb₅O₉ and Se–Ba nearest across (its joined cell's furthest atom, of Se, moved 0.66 Å)"], "bonding": "shortest distance across 2.14 Å (Sc–O, the film's atom first); contacts within 1.17 times their covalent radii and 0.7 Å of both atoms' shortest: Sc–O 11.5 per nm² at 2.14–2.19 Å, Se–Nb 5.8 per nm² at 2.79 Å, Sc–Nb 5.8 per nm² at 2.84–2.85 Å", "structure": {"cell_A": [[8.336, 0.0, 0.0], [0.0, 8.336, 0.0], [0.0, 0.0, 38.4]], "symbols": "Ba O Nb O O O Ba O O Nb Nb Nb O Nb O O Ba O Nb O O O Ba O O Nb Nb Nb O Nb O O Ba O Nb O O O Ba O O Nb Nb Nb O Nb O O Ba O Nb O O O Ba O O Nb Nb Nb O Nb O O Sc Se Sc Se Sc Se Sc Se Sc Se Sc Se Sc Se Sc Se Sc Se Sc Se Sc Se Sc Se Sc Se Sc Se Sc Se Sc Se Sc Se Sc Se Sc Se Sc Se Sc Se Sc Se Sc Se Sc Se Sc Se", "substrate_atoms": 64, "positions_from_the_learned_potential_A": [[0.01, 8.33, 7.35], [2.08, 2.08, 7.21], [2.08, 2.08, 9.19], [8.34, 2.08, 9.17], [2.09, 8.33, 9.17], [2.08, 2.08, 11.16], [0.0, 8.34, 11.31], [8.33, 2.1, 13.17], [2.09, 0.01, 13.17], [2.09, 2.1, 13.34], [8.33, 2.09, 15.27], [2.09, 0.02, 15.27], [8.33, 8.33, 15.21], [1.94, 2.22, 17.39], [8.22, 1.88, 17.35], [1.88, 0.12, 17.35], [0.01, 4.17, 7.35], [2.08, 6.25, 7.21], [2.08, 6.25, 9.19], [8.34, 6.25, 9.17], [2.09, 4.16, 9.17], [2.08, 6.25, 11.16], [0.0, 4.17, 11.31], [0.0, 6.24, 13.17], [2.09, 4.17, 13.25], [2.1, 6.25, 13.33], [8.33, 6.24, 15.28], [2.09, 4.2, 15.39], [0.0, 4.17, 15.38], [2.23, 6.4, 17.39], [0.12, 6.46, 17.35], [1.98, 4.31, 17.55], [4.18, 8.33, 7.35], [6.25, 2.08, 7.21], [6.25, 2.08, 9.19], [4.17, 2.08, 9.17], [6.25, 8.33, 9.17], [6.25, 2.08, 11.16], [4.17, 8.34, 11.31], [4.16, 2.1, 13.25], [6.23, 8.33, 13.17], [6.24, 2.08, 13.33], [4.12, 2.09, 15.39], [6.25, 8.31, 15.28], [4.17, 8.34, 15.38], [6.11, 1.93, 17.39], [4.03, 1.98, 17.55], [6.46, 8.22, 17.35], [4.18, 4.17, 7.35], [6.25, 6.25, 7.21], [6.25, 6.25, 9.19], [4.17, 6.25, 9.17], [6.25, 4.16, 9.17], [6.25, 6.25, 11.16], [4.17, 4.17, 11.31], [4.17, 6.24, 13.25], [6.23, 4.16, 13.25], [6.25, 6.24, 13.34], [4.22, 6.25, 15.39], [6.25, 4.14, 15.39], [4.17, 4.17, 15.44], [6.4, 6.11, 17.39], [4.31, 6.36, 17.56], [6.35, 4.03, 17.55], [3.34, 1.67, 30.73], [2.51, 7.5, 31.19], [2.51, 7.5, 28.38], [3.34, 1.66, 28.14], [3.34, 1.67, 25.49], [2.51, 7.51, 25.49], [2.48, 7.49, 22.82], [3.36, 1.65, 22.68], [3.54, 1.64, 19.65], [2.33, 7.48, 20.07], [5.01, 6.67, 30.73], [4.17, 4.17, 31.19], [4.18, 4.16, 28.38], [5.01, 6.66, 28.14], [5.01, 6.68, 25.49], [4.18, 4.17, 25.49], [4.18, 4.17, 22.85], [4.99, 6.69, 22.68], [4.81, 6.68, 19.67], [4.17, 4.16, 20.14], [0.01, 8.33, 30.73], [7.51, 5.83, 31.19], [7.51, 5.83, 28.38], [0.01, 8.33, 28.14], [0.01, 0.01, 25.49], [7.51, 5.84, 25.49], [7.49, 5.87, 22.82], [0.01, 0.0, 22.76], [0.0, 0.0, 18.37], [7.49, 6.02, 20.07], [1.67, 5.0, 30.73], [0.84, 2.5, 31.19], [0.84, 2.49, 28.38], [1.67, 5.0, 28.14], [1.68, 5.01, 25.49], [0.84, 2.51, 25.49], [0.86, 2.47, 22.82], [1.65, 4.98, 22.68], [1.65, 4.8, 19.66], [0.86, 2.32, 20.07], [6.68, 3.33, 30.73], [5.84, 0.83, 31.19], [5.84, 0.83, 28.38], [6.67, 3.33, 28.14], [6.68, 3.34, 25.49], [5.84, 0.84, 25.49], [5.88, 0.85, 22.82], [6.7, 3.36, 22.69], [6.69, 3.53, 19.66], [6.02, 0.85, 20.07]], "relaxed_positions_A": [[0.01, 8.33, 7.35], [2.08, 2.08, 7.21], [2.08, 2.08, 9.19], [8.34, 2.08, 9.17], [2.09, 8.33, 9.17], [2.08, 2.08, 11.16], [0.0, 8.34, 11.31], [8.33, 2.1, 13.13], [2.1, 0.01, 13.14], [2.08, 2.1, 13.34], [8.35, 2.09, 15.23], [2.09, -0.01, 15.23], [8.34, 8.33, 15.21], [1.91, 2.26, 17.41], [8.21, 1.86, 17.28], [1.86, 0.13, 17.28], [0.01, 4.17, 7.35], [2.08, 6.25, 7.21], [2.08, 6.25, 9.19], [8.34, 6.25, 9.17], [2.09, 4.16, 9.17], [2.08, 6.25, 11.16], [0.0, 4.17, 11.31], [0.01, 6.24, 13.13], [2.1, 4.17, 13.25], [2.1, 6.25, 13.34], [8.32, 6.24, 15.23], [2.09, 4.19, 15.38], [0.0, 4.17, 15.36], [2.26, 6.42, 17.41], [0.13, 6.48, 17.28], [1.95, 4.35, 17.53], [4.18, 8.33, 7.35], [6.25, 2.08, 7.21], [6.25, 2.08, 9.19], [4.17, 2.08, 9.17], [6.25, 8.33, 9.17], [6.25, 2.08, 11.16], [4.17, 8.34, 11.31], [4.16, 2.09, 13.25], [6.24, 8.33, 13.14], [6.23, 2.08, 13.34], [4.15, 2.09, 15.39], [6.24, 8.35, 15.23], [4.17, 8.33, 15.36], [6.08, 1.91, 17.41], [3.98, 1.94, 17.53], [6.48, 8.2, 17.28], [4.18, 4.17, 7.35], [6.25, 6.25, 7.21], [6.25, 6.25, 9.19], [4.17, 6.25, 9.17], [6.25, 4.16, 9.17], [6.25, 6.25, 11.16], [4.17, 4.17, 11.31], [4.17, 6.24, 13.25], [6.24, 4.16, 13.25], [6.26, 6.23, 13.34], [4.19, 6.25, 15.39], [6.25, 4.14, 15.38], [4.17, 4.17, 15.46], [6.42, 6.07, 17.41], [4.35, 6.39, 17.53], [6.39, 3.98, 17.53], [3.33, 1.66, 30.67], [2.5, 7.49, 31.13], [2.5, 7.49, 28.33], [3.33, 1.66, 28.09], [3.34, 1.67, 25.44], [2.5, 7.5, 25.44], [2.48, 7.48, 22.68], [3.36, 1.65, 22.62], [3.55, 1.66, 19.65], [2.32, 7.52, 19.98], [5.0, 6.66, 30.67], [4.17, 4.16, 31.13], [4.17, 4.16, 28.33], [5.0, 6.66, 28.09], [5.0, 6.67, 25.44], [4.17, 4.17, 25.44], [4.17, 4.17, 22.72], [4.98, 6.69, 22.62], [4.79, 6.67, 19.66], [4.17, 4.17, 20.02], [0.0, 8.33, 30.67], [7.5, 5.83, 31.13], [7.5, 5.82, 28.33], [-0.0, 8.32, 28.09], [0.0, -0.0, 25.44], [7.5, 5.84, 25.44], [7.48, 5.86, 22.68], [0.0, -0.0, 22.7], [0.0, -0.0, 18.34], [7.52, 6.02, 19.98], [1.67, 4.99, 30.67], [0.83, 2.49, 31.13], [0.83, 2.49, 28.33], [1.67, 4.99, 28.09], [1.67, 5.0, 25.44], [0.84, 2.5, 25.44], [0.86, 2.47, 22.68], [1.65, 4.98, 22.62], [1.66, 4.78, 19.66], [0.82, 2.31, 19.98], [6.67, 3.33, 30.67], [5.83, 0.82, 31.13], [5.84, 0.82, 28.33], [6.67, 3.32, 28.09], [6.67, 3.33, 25.44], [5.84, 0.83, 25.44], [5.86, 0.86, 22.68], [6.69, 3.35, 22.62], [6.68, 3.55, 19.66], [6.02, 0.81, 19.98]], "largest_force_eV_per_A": 0.044}, "notes_on_the_results": {"warnings": ["The joined cell has rearranged, moving an atom of Sc in ScSe by 1.6 Å, and another search could end elsewhere."]}, "run_times": ["structure search with the learned potential PET-MAD and D3 (114 atoms): 206 s on 16 vCPUs (AMD EPYC).", "r²SCAN+rVV10 relaxation of a slab in our DFT code, 3 runs (64 to 114 atoms): 243 to 2,477 s each on 16 vCPUs (AMD EPYC, Intel Xeon).", "r²SCAN+rVV10 single point of a slab in our DFT code, 3 runs (64 to 114 atoms): 92 to 925 s each on 16 vCPUs (AMD EPYC, Intel Xeon).", "r²SCAN+rVV10 relaxation of a slab in our DFT code, 2 runs (50 to 114 atoms): 73 to 285 s each on 16 vCPUs (Intel Xeon).", "r²SCAN+rVV10 single point of a slab in our DFT code, 2 runs (50 to 114 atoms): 59 to 425 s each on 16 vCPUs (Intel Xeon)."]}